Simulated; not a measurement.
{"material": "amorphous SiO₂/largely crystalline HfO₂ with an oxide layer of 75% Ac and 25% Pm", "family": "dipole layers between amorphous silica and largely crystalline hafnia", "design": {"dopant": "Ac", "codopant": "Pm", "share": 25}, "added_cations_1e14_per_cm2": {"Ac": 5.44, "Pm": 1.81}, "method": "Learned potentials made this structure. NEP89 quenched the two films, and PET-MAD relaxed them, and then, with every mass set to 25 u, melted the middle of the stack at 5000 K, held it at 3200 K for 4.5 ps, cooled it to 1400 K in 9 ps and then to 100 K, and relaxed it. r²SCAN in our DFT code at 500 eV (PAW, Γ point, dipole correction) then relaxed it for up to 12 steps, towards 0.12 eV/Å. Atoms tagged 0 stayed where the potentials put them, and those tagged 2 moved as one body. The undoped stacks' and crystalline oxides' values were calculated beforehand in our DFT code, with the same PAW files. A threshold shift is the vacuum step of a blank, which is the same stack with a layer of HfO₂, less this stack's. The learned potential is poor for open 4f shells, so it melted La in place of Pm, and only the DFT relaxation tells the two apart. There Pm is trivalent, with its 4f electrons held in the core, so their levels are left out of the gap.", "check_against_measurements": "This method missed its check: for six elements, differences between mean shifts were 0.32 V off, where 0.25 was allowed and predicting no change gives 0.44. That supports a large change's direction, and not its size. The other quantities are unchecked. No measured shift was compared for Ac. No measured shift was compared for Pm.", "limits": "There is no silicon channel, gate metal or fixed charge, and the layer was put at the interface by hand. The potentials have no explicit long-range electrostatics. PET-MAD's energies favour large dipoles more than r²SCAN's do, so it probably exaggerates differences between layers. The slab's free faces can set its gap. The melt's height is fixed by an assumed volume for each oxide, which the added thickness mostly repeats.", "note": "This is one small glass. Its step scatters from glass to glass by 0.6 to 1.2 V, depending on the layer, so only the mean of many is a prediction. A state's shares are as our DFT code divides it among the atoms, and another division would give other shares.", "caution": "Some of these results are doubtful; see the notes after them.", "zero_of_the_shifts": "The blank only adds HfO₂ to HfO₂, which should shift nothing, yet its vacuum step lies 0.26 ± 0.05 V from that of the stack with no layer, for an unknown cause. So the zero of these shifts is unsure by about that much, and those from the blank were mostly more negative than the measured ones.", "threshold_shift_of_all_cells_V": {"mean": -0.536, "standard_error": 0.059, "cells": 127, "mean_from_the_stack_with_no_layer": -0.267}, "r2SCAN": {"vacuum_step_hafnia_less_silica_eV": -1.76, "slab_gap_eV": 3.598, "highest_filled_state_shares": {"O": 0.91, "Si": 0.03, "Hf": 0.0, "Ac": 0.05, "Pm": 0.0}, "lowest_empty_state_shares": {"O": 0.48, "Si": 0.01, "Hf": 0.27, "Ac": 0.23, "Pm": 0.01}, "threshold_shift_V": -0.243, "largest_force_left_eV_per_angstrom": 0.069, "dopants": {"Ac": {"effective_coordination_number": 5.29, "oxygen_bond_angstrom": 2.511, "share_of_its_oxygens_on_Si": 0.65, "share_of_its_oxygens_on_Hf": 0.35}, "Pm": {"effective_coordination_number": 5.32, "oxygen_bond_angstrom": 2.395, "share_of_its_oxygens_on_Si": 0.23, "share_of_its_oxygens_on_Hf": 0.69}}, "Si_O_Si_bridges": 42, "oxygens_on_one_Si": 13, "O_O_bonds": 0}, "structure_from_the_learned_potentials": {"cell_angstrom": [10.5, 10.5, 31.0], "elements": "O O Si O Si Si Si O O O O Si O O O O O O O Si O Si O Si O Si Si O O Si O Si O O O O O Si O O Si O Si Si O O Si O O O O Si Si O O O Si O Si O O O O O O O O Si O Si Si O Hf O O Hf O Hf O O Hf O Hf O O O O O Hf Hf O O Hf O O O O Hf O O Hf O O O O O O O Hf Hf O O O O Hf O Hf O Hf Hf O O Hf Hf Hf O O Hf O O Hf O Hf O O O O Hf O Hf O O O O Ac O O O Ac O Pm O O Pm Ac O Ac Ac O O O Ac O O", "tags": "01110001101101101001010101101101101111000100010111111011000110001001110122111111122221211221121121211211112212212122222112221121222221112211212111111111111111111111", "positions_angstrom": [[1.367, 3.552, 9.45], [0.462, 5.46, 11.33], [7.035, 4.632, 9.922], [9.869, 8.901, 15.384], [2.68, 0.043, 7.655], [1.785, 3.06, 7.954], [7.221, 2.867, 6.339], [4.451, 8.513, 13.676], [8.728, 8.891, 11.339], [1.906, 1.447, 7.887], [4.402, 0.087, 11.954], [4.726, 9.037, 12.209], [5.672, 4.278, 9.042], [0.104, 1.113, 14.212], [7.116, 5.398, 13.907], [3.459, 10.0, 9.001], [6.5, 5.305, 11.321], [0.466, 3.497, 7.029], [2.461, 7.602, 8.98], [2.488, 1.826, 17.572], [6.526, 1.433, 5.938], [0.407, 6.521, 12.594], [8.234, 2.994, 7.691], [7.428, 9.832, 10.984], [9.153, 5.465, 6.961], [6.264, 4.635, 12.793], [8.799, 9.947, 15.988], [6.089, 9.77, 7.172], [7.406, 0.838, 11.494], [3.502, 1.091, 12.86], [8.081, 5.749, 9.279], [10.32, 9.287, 11.192], [10.293, 0.284, 11.695], [5.876, 3.805, 6.552], [2.601, 7.55, 16.047], [0.558, 8.16, 12.11], [6.743, 3.06, 12.813], [1.362, 4.119, 10.971], [10.291, 7.312, 8.274], [7.688, 7.738, 7.749], [4.943, 3.433, 7.862], [10.338, 3.233, 15.841], [8.811, 6.591, 8.082], [9.366, 3.856, 6.809], [3.839, 0.305, 6.507], [3.808, 8.247, 11.122], [5.399, 0.698, 6.904], [2.843, 4.609, 11.415], [9.241, 2.358, 12.6], [7.213, 7.046, 16.044], [1.599, 6.556, 13.679], [0.292, 1.551, 12.603], [7.863, 2.377, 11.811], [5.242, 8.067, 8.962], [7.808, 3.281, 10.444], [2.433, 3.8, 14.007], [3.756, 8.474, 9.533], [8.5, 3.417, 5.419], [6.584, 8.789, 8.339], [3.991, 2.516, 12.338], [9.508, 6.408, 13.349], [1.533, 9.385, 7.358], [3.312, 3.668, 7.652], [7.314, 9.8, 9.388], [6.328, 8.909, 11.797], [0.505, 9.265, 9.751], [5.182, 1.82, 8.094], [0.191, 1.683, 15.707], [9.51, 0.832, 16.57], [3.426, 3.965, 12.789], [1.046, 8.33, 8.537], [0.978, 2.833, 11.851], [8.47, 9.611, 24.046], [4.972, 0.547, 25.574], [10.306, 6.675, 19.976], [1.703, 10.305, 19.944], [1.482, 9.206, 21.808], [3.269, 7.89, 17.834], [6.628, 9.107, 19.652], [10.264, 9.459, 19.86], [10.224, 2.809, 21.529], [10.217, 5.479, 23.765], [1.465, 4.36, 24.05], [3.22, 0.223, 23.762], [3.218, 5.47, 23.756], [8.483, 9.369, 21.867], [10.22, 0.228, 23.754], [1.126, 1.456, 21.302], [1.481, 5.261, 20.045], [6.72, 6.946, 25.147], [1.468, 0.545, 25.575], [4.926, 3.435, 21.791], [4.906, 10.41, 19.504], [1.465, 2.987, 25.525], [5.169, 6.838, 21.265], [7.008, 4.101, 19.786], [4.964, 2.989, 25.529], [8.58, 5.408, 20.198], [3.217, 2.945, 23.568], [10.073, 5.866, 16.57], [6.809, 2.863, 21.358], [8.467, 5.799, 25.581], [3.89, 0.79, 14.41], [10.198, 4.082, 19.9], [2.021, 6.595, 21.348], [1.443, 4.028, 21.931], [10.218, 8.202, 23.568], [6.718, 8.2, 23.564], [6.687, 8.136, 21.48], [10.219, 6.949, 25.153], [4.969, 5.797, 25.57], [3.441, 8.892, 19.819], [10.22, 2.952, 23.567], [5.051, 9.422, 21.893], [3.22, 6.944, 25.143], [3.219, 8.196, 23.56], [10.22, 1.695, 25.148], [6.72, 0.228, 23.757], [6.72, 1.693, 25.152], [3.034, 2.658, 21.447], [8.571, 1.707, 21.239], [8.47, 0.545, 25.574], [1.469, 9.61, 24.046], [3.219, 1.694, 25.153], [10.11, 8.168, 21.445], [8.322, 6.871, 21.535], [8.468, 8.241, 25.52], [3.501, 7.856, 21.565], [4.968, 8.238, 25.518], [8.471, 2.987, 25.522], [4.968, 4.356, 24.05], [6.72, 5.475, 23.758], [8.469, 4.362, 24.052], [6.214, 1.388, 19.941], [1.446, 1.451, 18.753], [8.443, 4.161, 21.941], [1.471, 8.239, 25.519], [4.97, 9.61, 24.046], [3.487, 0.876, 20.581], [6.581, 7.758, 17.735], [1.471, 5.798, 25.576], [3.957, 1.084, 17.913], [6.714, 2.948, 23.571], [1.697, 9.184, 18.113], [1.738, 5.075, 15.757], [7.854, 6.554, 18.708], [2.114, 6.263, 18.403], [2.93, 3.352, 17.244], [8.454, 0.387, 19.336], [4.944, 6.56, 17.96], [4.958, 4.189, 18.406], [1.948, 0.703, 12.702], [5.026, 9.249, 17.607], [10.306, 7.718, 17.723], [5.544, 1.004, 15.893], [8.228, 9.28, 17.411], [8.236, 4.59, 15.861], [2.005, 8.931, 14.257], [1.684, 1.263, 16.238], [4.727, 4.828, 13.231], [3.025, 3.91, 19.899], [7.696, 7.764, 13.826], [7.504, 10.195, 15.067], [6.297, 3.148, 16.742]]}, "structure_after_r2SCAN": {"cell_angstrom": [10.5, 10.5, 31.0], "elements": "O O Si O Si Si Si O O O O Si O O O O O O O Si O Si O Si O Si Si O O Si O Si O O O O O Si O O Si O Si Si O O Si O O O O Si Si O O O Si O Si O O O O O O O O Si O Si Si O Hf O O Hf O Hf O O Hf O Hf O O O O O Hf Hf O O Hf O O O O Hf O O Hf O O O O O O O Hf Hf O O O O Hf O Hf O Hf Hf O O Hf Hf Hf O O Hf O O Hf O Hf O O O O Hf O Hf O O O O Ac O O O Ac O Pm O O Pm Ac O Ac Ac O O O Ac O O", "tags": "01110001101101101001010101101101101111000100010111111011000110001001110122111111122221211221121121211211112212212122222112221121222221112211212111111111111111111111", "positions_angstrom": [[1.367, 3.552, 9.45], [0.511, 5.352, 11.483], [7.046, 4.623, 9.934], [10.647, 9.081, 15.61], [2.68, 0.043, 7.655], [1.785, 3.06, 7.954], [7.221, 2.867, 6.339], [4.822, 8.43, 13.614], [8.836, 8.97, 11.362], [1.906, 1.447, 7.887], [4.488, 0.059, 11.956], [4.864, 9.019, 12.148], [5.672, 4.278, 9.042], [0.27, 1.413, 14.326], [7.157, 5.493, 13.964], [3.459, 10.0, 9.001], [6.566, 5.285, 11.352], [0.466, 3.497, 7.029], [2.461, 7.602, 8.98], [3.071, 1.9, 17.55], [6.526, 1.433, 5.938], [0.493, 6.464, 12.719], [8.234, 2.994, 7.691], [7.533, 9.87, 10.958], [9.153, 5.465, 6.961], [6.388, 4.651, 12.856], [9.403, 9.981, 16.072], [6.089, 9.77, 7.172], [7.498, 0.858, 11.517], [3.77, 1.143, 12.942], [8.081, 5.749, 9.279], [10.452, 9.241, 11.257], [10.618, 0.16, 11.924], [5.876, 3.805, 6.552], [3.194, 7.652, 16.095], [0.638, 8.036, 12.09], [6.97, 3.099, 12.886], [1.456, 4.088, 10.994], [10.291, 7.312, 8.274], [7.688, 7.738, 7.749], [4.943, 3.433, 7.862], [10.834, 3.4, 16.117], [8.811, 6.591, 8.082], [9.366, 3.856, 6.809], [3.839, 0.305, 6.507], [3.843, 8.259, 11.126], [5.399, 0.698, 6.904], [2.945, 4.614, 11.38], [9.444, 2.312, 12.468], [7.697, 7.198, 16.077], [1.748, 6.523, 13.732], [0.531, 1.553, 12.694], [8.012, 2.397, 11.801], [5.242, 8.067, 8.962], [7.845, 3.276, 10.427], [2.562, 3.746, 13.972], [3.756, 8.474, 9.533], [8.5, 3.417, 5.419], [6.584, 8.789, 8.339], [4.153, 2.525, 12.234], [9.608, 6.405, 13.532], [1.533, 9.385, 7.358], [3.312, 3.668, 7.652], [7.314, 9.8, 9.388], [6.427, 8.906, 11.666], [0.505, 9.265, 9.751], [5.182, 1.82, 8.094], [0.622, 1.861, 15.826], [9.967, 0.946, 16.683], [3.542, 3.942, 12.745], [1.046, 8.33, 8.537], [1.222, 2.731, 11.815], [9.14, 9.676, 24.138], [5.642, 0.612, 25.665], [11.001, 6.818, 20.094], [2.349, 10.425, 20.004], [2.15, 9.305, 21.891], [3.892, 7.975, 17.861], [7.256, 9.27, 19.716], [10.88, 9.619, 19.966], [10.883, 2.934, 21.598], [10.887, 5.544, 23.856], [2.135, 4.425, 24.142], [3.89, 0.288, 23.854], [3.888, 5.536, 23.847], [9.131, 9.492, 22.006], [10.89, 0.293, 23.846], [1.794, 1.586, 21.363], [2.169, 5.385, 20.108], [7.389, 7.012, 25.238], [2.137, 0.61, 25.666], [5.59, 3.538, 21.922], [5.53, 10.566, 19.426], [2.135, 3.052, 25.616], [5.853, 7.006, 21.32], [7.586, 4.306, 19.884], [5.634, 3.054, 25.62], [9.235, 5.549, 20.249], [3.887, 3.01, 23.66], [10.737, 6.099, 16.623], [7.458, 2.998, 21.379], [9.136, 5.864, 25.672], [4.43, 0.927, 14.405], [10.864, 4.224, 19.985], [2.796, 6.665, 21.407], [2.115, 4.132, 22.017], [10.888, 8.267, 23.659], [7.388, 8.265, 23.655], [7.342, 8.318, 21.552], [10.889, 7.014, 25.244], [5.638, 5.862, 25.661], [4.129, 9.049, 19.876], [10.89, 3.017, 23.658], [5.708, 9.53, 22.048], [3.889, 7.009, 25.235], [3.888, 8.262, 23.651], [10.89, 1.76, 25.24], [7.39, 0.293, 23.848], [7.389, 1.758, 25.244], [3.708, 2.78, 21.496], [9.23, 1.862, 21.226], [9.14, 0.611, 25.666], [2.138, 9.676, 24.137], [3.889, 1.759, 25.244], [10.746, 8.324, 21.516], [8.954, 7.016, 21.564], [9.138, 8.306, 25.612], [4.184, 8.011, 21.623], [5.638, 8.304, 25.609], [9.14, 3.052, 25.614], [5.638, 4.421, 24.141], [7.389, 5.54, 23.85], [9.139, 4.428, 24.144], [6.836, 1.564, 19.92], [2.082, 1.543, 18.789], [9.106, 4.282, 22.021], [2.141, 8.304, 25.61], [5.64, 9.675, 24.138], [4.155, 1.017, 20.583], [7.209, 7.857, 17.822], [2.141, 5.863, 25.668], [4.515, 1.088, 17.828], [7.384, 3.014, 23.663], [2.307, 9.228, 18.247], [2.313, 5.149, 15.834], [8.585, 6.684, 18.724], [2.761, 6.351, 18.459], [3.612, 3.407, 17.268], [9.098, 0.559, 19.278], [5.582, 6.628, 18.072], [5.591, 4.345, 18.417], [2.2, 0.757, 13.004], [5.672, 9.309, 17.641], [10.923, 7.85, 17.852], [6.17, 1.3, 15.806], [8.902, 9.287, 17.507], [8.839, 4.934, 15.756], [2.286, 8.893, 14.267], [2.142, 1.404, 16.257], [4.836, 4.782, 13.258], [3.723, 4.024, 19.957], [7.61, 7.853, 13.787], [8.097, 10.151, 15.141], [6.864, 3.398, 16.802]]}, "notes_on_the_results": {"known_limit": "Where our DFT code holds a lanthanide's 4f shell in the core, it uses pslibrary's PAW files with an added f projector. That projector was set by agreement with VASP, so a repeat in VASP isn't wholly independent. "}, "run_times": ["melt and quench of 2 cells with the learned potential PET-MAD, 64 runs (164 atoms): 2,032 to 6,404 s each on 4 vCPUs (AMD EPYC, Intel Xeon).", "r²SCAN relaxation in our DFT code, 127 runs (164 atoms): 385 to 2,608 s each on 16 vCPUs (AMD EPYC, Intel Xeon).", "HSE06 single point in our DFT code, 4 runs (164 atoms): 927 to 1,540 s each on 16 vCPUs (AMD EPYC)."]}